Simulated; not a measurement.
{"formula": "CuSe4S2Br2", "space_group": "P-1", "property": "relaxed structure and formation energy", "method": {"name": "r²SCAN+rVV10", "program": "dft", "known_error": "On crystals of molecules or chains in our tests, it missed measured formation enthalpies by 0.07 eV per atom and volumes by 3% on average. Its competing phases and elements may have used any of our builds. Put on one zero, their energies agreed within 0.13 meV per atom in nine of ten, but about one magnetic run in fifty ended in another state."}, "notes": ["The hull is built from a list of measured and predicted phases of these elements, in the same method. Most of those were relaxed by a learned potential and then loosely by DFT, which in a few left the potential's cell as it was.", "In our tests the cohesive energies of 22 transition metals missed by 0.4 eV per atom on average, and a compound carries its elements' errors in proportion.", "A label such as Se1 counts that element's sites, in the structure's order.", "Our list of phases has no other structure of this formula, so none was compared.", "r²SCAN binds monovalent Cu in halides too weakly against divalent Cu and the metal, by 0.3 to 0.5 eV for each Cu atom in our tests against measurement. So it makes the real CuCl, CuBr and CuI unstable, and halides with less Cu too stable.", "Its gap is called direct or indirect in the zone of the magnetic cell, which is twice as large as the crystal's primitive cell and folds its bands.", "Without a U, the gap in r²SCAN+rVV10 of a compound with moments on an open d shell can be several times too narrow.", "r²SCAN+rVV10 can choose the wrong magnetic order, or give one to a crystal that really has none."], "caution": "Some of these results are doubtful; see the notes after them.", "values": {"formation_energy_eV_per_atom": -0.108, "energy_above_hull_meV_per_atom": 33, "cohesive_energy_eV_per_atom": 2.78, "band_gap_eV": 0.52, "gap_is_direct": false, "least_direct_gap_eV": 0.6, "density_g_per_cm3": 4.43, "volume_Å3_per_atom": 25.11, "magnetic_order": "antiferromagnetic", "kind_of_order_is_decided_in_this_method": true, "net_moment_μB_per_formula_unit": 0.0, "dimensions_of_bonding": 1, "is_polar": false, "nearest_neighbours_Å": {"Se–S": 2.21, "Cu–Se": 2.43, "Cu–Br": 2.44}, "neighbours": {"Cu": "2 Se at 2.43 Å and 4 Br (2 at 2.44 and 2 at 3.08 Å) [CuSe₂Br₄ octahedron, uneven bonds, angles 78 to 102°]", "Se1": "1 S at 2.21 Å and 1 Se at 2.40 Å (S–Se–Se 97°)", "Se2": "1 S at 2.24 Å, 1 Se at 2.40 Å and 1 Cu at 2.43 Å", "S": "2 Se at 2.21 and 2.24 Å (101° apart)", "Br": "2 Cu at 2.44 and 3.08 Å (95° apart)"}, "lowest_mixture_of_other_formulas": [{"formula": "Se", "share_of_atoms": 0.444}, {"formula": "CuBr2", "space_group": "C2/m", "share_of_atoms": 0.333, "formation_energy_eV_per_atom": -0.422, "structure_is_from": "the Materials Project"}, {"formula": "S", "share_of_atoms": 0.222}], "energy_above_that_mixture_meV_per_atom": 33}, "structure": {"cell": {"a": 4.105, "b": 7.665, "c": 7.909, "alpha": 65.95, "beta": 87.22, "gamma": 83.97}, "sites": [["Cu", "1a", 0, 0, 0], ["Se", "2i", 0.1537, 0.2328, 0.4775], ["Se", "2i", 0.1634, 0.7208, 0.2792], ["S", "2i", 0.069, 0.5141, 0.7557], ["Br", "2i", 0.4351, 0.8636, 0.8565]], "relaxed_in": "r²SCAN+rVV10", "before_relaxation": {"source": "a calculated one, made by putting other elements into a structure from the Materials Project or the Crystallography Open Database and relaxing it with the learned potential PET-OMat", "space_group": "P-1", "cell": {"a": 4.901, "b": 7.895, "c": 8.066, "alpha": 65.39, "beta": 76.44, "gamma": 83.72}, "sites": [["Cu", "1a", 0, 0, 0], ["Se", "2i", 0.1489, 0.2509, 0.4651], ["Se", "2i", 0.1644, 0.7372, 0.2575], ["S", "2i", 0.0228, 0.5094, 0.7486], ["Br", "2i", 0.3951, 0.9146, 0.8081]]}}, "notes_on_the_results": {"notes": ["DFT reaches this structure both by itself and after a learned potential has taken the relaxation's first steps. No distortion of lower symmetry was looked for, except any that an order of spins or orbitals brings, so the crystal may be unstable against one.", "The crystal's relaxation moved far from the starting structure.", "Through its 4 Br, Cu shares edges with 2 Cu. That count leaves out Se and S.", "The strongest bonds, judged by their lengths, form chains, and the shortest contact between those is Cu–Br at 3.08 Å.", "The formation energy is relative to fcc Cu, trigonal Se, orthorhombic S₈ and solid Br₂."]}, "run_times": {"relaxation_and_ground_state": ["The learned potential PET-MAD, first guess at the structure, which DFT may not use (9 atoms): 11 s on 4 vCPUs (AMD EPYC).", "r²SCAN+rVV10 single point, 20 runs (spin-polarised): from 7 s (9 atoms, 48 k-points) to 34 s (9 atoms, 200 k-points, light settings) on 16 vCPUs, summing to 5.3 min.", "r²SCAN+rVV10 single point (9 atoms, 96 k-points, light settings): 12 s on 4 vCPUs (Intel Xeon).", "r²SCAN+rVV10 relaxation, 6 runs (spin-polarised): from 13 s (9 atoms, 48 k-points, 2 steps) to 84 s (9 atoms, 45 k-points, 8 steps) on 16 vCPUs (Intel Xeon), summing to 3.6 min.", "r²SCAN+rVV10 single point with band energies, 3 runs (18 atoms, 100 k-points, spin-polarised): from 31 s (bands at 30 k-points) to 61 s (bands at 186 k-points) on 16 vCPUs (Intel Xeon), summing to 2.3 min.", "Together these used 3.0 vCPU-hours."]}}